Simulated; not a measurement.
{"formula": "Hf3Rh5", "space_group": "Pbam", "property": "plasma frequency and Fermi velocity", "method": {"name": "r²SCAN", "program": "The DFT code and BoltzTraP2 26.3.1", "known_error": "In our tests on 28 metals, its plasma frequencies missed the measured ones by 13% in the median and were mostly too high, most of all in the magnets Fe and FeSn, at 1.7 and 2.6 times the measured."}, "notes": ["BoltzTraP2 interpolated the bands from 2424 irreducible k-points. The sums over the Fermi surface are at 300 K, without spin–orbit coupling. The plasma frequency is Drude's, unscreened. All electrons are taken to have one mean free path λ, which isn't calculated. Correlations that make electrons heavier are left out."], "structure": {"cell": {"a": 5.577, "b": 10.843, "c": 4.264}, "sites": [["Hf", "2a", 0, 0, 0], ["Hf", "4h", 0.1567, 0.3544, 0.5], ["Rh", "2c", 0, 0.5, 0], ["Rh", "4g", 0.1009, 0.7577, 0], ["Rh", "4h", 0.1832, 0.1073, 0.5]], "relaxed_in": "r²SCAN", "starting_structure": "a calculated one from the Materials Project"}, "values": {"plasma_frequency_eV": 3.01, "rms_fermi_velocity_1e5_m_per_s": 3.72, "resistivity_times_mean_free_path_1e-16_ohm_m2": 23.0, "lowest_plasma_frequency_eV": 2.74, "highest_plasma_frequency_eV": 3.14, "resistivity_times_mean_free_path_along_best_axis_1e-16_ohm_m2": 20.7, "resistivity_times_mean_free_path_along_worst_axis_1e-16_ohm_m2": 25.6}, "ground_state": {"method": "r²SCAN", "program": "dft", "energy_above_hull_meV_per_atom": 0, "magnetic_order": "none"}, "notes_on_the_results": {"notes": ["The plasma frequency is 3.14 eV along a, 3.12 along c and 2.74 along b, with a root mean square of 3.01. On their own k-mesh, these sums have 0.40 states per eV and atom at the Fermi level.", "The resistivity times λ is 20.7 × 10⁻¹⁶ Ω m² along c, 23.2 along a and 25.6 along b, with a harmonic mean of 23.0."]}, "run_times": {"this_property": ["r²SCAN single point with band energies, 13 runs (16 atoms, 180 k-points): from 15 s (bands at 64 k-points) to 54 s (bands at 606 k-points) on 16 vCPUs (AMD EPYC), summing to 9.0 min.", "BoltzTraP2, band interpolation and Boltzmann transport, 5 runs (16 atoms, 9 bands): from 3 s (64 irreducible k-points) to 31 s (2,424 irreducible k-points) on 4 vCPUs (Intel Xeon), summing to 48 s.", "Together these used 2.4 vCPU-hours."]}}